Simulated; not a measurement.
{"material": "amorphous SiO₂/largely crystalline HfO₂ with an oxide layer of 75% Tm and 25% In", "family": "dipole layers between amorphous silica and largely crystalline hafnia", "design": {"dopant": "Tm", "codopant": "In", "share": 25}, "added_cations_1e14_per_cm2": {"In": 1.81, "Tm": 5.44}, "method": "Learned potentials made this structure. NEP89 quenched the two films, and PET-MAD relaxed them, and then, with every mass set to 25 u, melted the middle of the stack at 5000 K, held it at 3200 K for 4.5 ps, cooled it to 1400 K in 9 ps and then to 100 K, and relaxed it. r²SCAN in our DFT code at 500 eV (PAW, Γ point, dipole correction) then relaxed it for up to 12 steps, towards 0.12 eV/Å. Atoms tagged 0 stayed where the potentials put them, and those tagged 2 moved as one body. The undoped stacks' and crystalline oxides' values were calculated beforehand in our DFT code, with the same PAW files. A threshold shift is the vacuum step of a blank, which is the same stack with a layer of HfO₂, less this stack's. The learned potential is poor for open 4f shells, so it melted Lu in place of Tm, and only the DFT relaxation tells the two apart. There Tm is trivalent, with its 4f electrons held in the core, so their levels are left out of the gap.", "check_against_measurements": "This method missed its check: for six elements, differences between mean shifts were 0.32 V off, where 0.25 was allowed and predicting no change gives 0.44. That supports a large change's direction, and not its size. The other quantities are unchecked. No measured shift was compared for In. No measured shift was compared for Tm.", "limits": "There is no silicon channel, gate metal or fixed charge, and the layer was put at the interface by hand. The potentials have no explicit long-range electrostatics. PET-MAD's energies favour large dipoles more than r²SCAN's do, so it probably exaggerates differences between layers. The slab's free faces can set its gap. The melt's height is fixed by an assumed volume for each oxide, which the added thickness mostly repeats.", "note": "This is one small glass. Its step scatters from glass to glass by 0.6 to 1.2 V, depending on the layer, so only the mean of many is a prediction. A state's shares are as our DFT code divides it among the atoms, and another division would give other shares.", "caution": "Some of these results are doubtful; see the notes after them.", "zero_of_the_shifts": "The blank only adds HfO₂ to HfO₂, which should shift nothing, yet its vacuum step lies 0.26 ± 0.05 V from that of the stack with no layer, for an unknown cause. So the zero of these shifts is unsure by about that much, and those from the blank were mostly more negative than the measured ones. This layer's mean shift is negative from the blank and positive from the stack with no layer, so the calculation doesn't show which way it moves a threshold.", "threshold_shift_of_all_cells_V": {"mean": -0.171, "standard_error": 0.075, "cells": 128, "mean_from_the_stack_with_no_layer": 0.094}, "r2SCAN": {"vacuum_step_hafnia_less_silica_eV": -0.915, "slab_gap_eV": 4.049, "highest_filled_state_shares": {"O": 0.95, "Si": 0.0, "Hf": 0.05, "Tm": 0.0, "In": 0.0}, "lowest_empty_state_shares": {"O": 0.56, "Si": 0.04, "Hf": 0.17, "Tm": 0.06, "In": 0.17}, "threshold_shift_V": -0.375, "largest_force_left_eV_per_angstrom": 0.37, "dopants": {"In": {"effective_coordination_number": 4.88, "oxygen_bond_angstrom": 2.112, "share_of_its_oxygens_on_Si": 0.4, "share_of_its_oxygens_on_Hf": 0.6}, "Tm": {"effective_coordination_number": 5.22, "oxygen_bond_angstrom": 2.203, "share_of_its_oxygens_on_Si": 0.54, "share_of_its_oxygens_on_Hf": 0.54}}, "Si_O_Si_bridges": 40, "oxygens_on_one_Si": 16, "O_O_bonds": 0}, "structure_from_the_learned_potentials": {"cell_angstrom": [10.5, 10.5, 29.0], "elements": "O O O Si O Si Si Si Si O O O Si O O Si O O Si O Si O O Si O Si O Si O Si O O O O O Si O O Si O Si O O O O O O Si O O O O O O O Si O Si Si Si Si O Si O O O O O Si O O O O Hf O Hf Hf O O O O O O O O O Hf Hf O O O Hf O Hf O O O O Hf O Hf O O O Hf O Hf Hf O O O O Hf Hf Hf O Hf Hf O Hf O O O Hf Hf Hf O O O Hf O Hf O O O O O O O O Hf O O O Tm O Tm O O O O O O O O Tm Tm O In Tm In Tm O O", "tags": "10100111100101111100001100001000111111010101001000010001111010110101010022122122122221112121112222212211211121221221111211112212122111212111122211111111111111111111", "positions_angstrom": [[3.032, 5.704, 9.859], [8.64, 5.703, 7.588], [2.59, 0.098, 11.717], [5.654, 4.928, 6.778], [6.681, 10.021, 8.888], [5.726, 0.782, 9.123], [10.248, 8.001, 13.455], [4.102, 10.369, 15.447], [1.703, 4.883, 9.311], [6.353, 4.644, 8.225], [8.553, 8.902, 7.47], [0.926, 4.257, 10.516], [1.719, 0.686, 8.569], [7.897, 0.503, 12.033], [6.638, 5.827, 11.201], [9.26, 10.227, 11.548], [1.998, 9.764, 9.229], [0.016, 0.67, 11.848], [2.967, 1.622, 6.0], [2.766, 3.223, 5.689], [8.082, 9.222, 8.967], [2.188, 3.916, 8.058], [7.686, 7.802, 9.694], [1.478, 1.352, 11.553], [8.873, 7.211, 5.441], [7.969, 4.474, 8.435], [9.904, 9.843, 5.429], [2.728, 4.519, 6.643], [8.943, 5.09, 12.393], [0.227, 0.651, 5.97], [0.451, 7.987, 6.811], [4.494, 1.259, 5.507], [7.158, 3.265, 12.14], [9.163, 9.939, 9.949], [8.334, 4.307, 9.968], [3.544, 7.157, 9.382], [1.548, 1.643, 9.917], [4.369, 0.108, 9.722], [8.563, 2.838, 6.047], [1.67, 2.58, 12.617], [8.208, 5.837, 6.017], [6.288, 1.73, 10.301], [2.876, 1.287, 7.594], [5.725, 1.136, 12.965], [8.455, 3.114, 7.661], [5.592, 3.574, 5.913], [4.307, 9.277, 14.206], [9.53, 8.482, 6.257], [0.432, 0.506, 7.586], [6.58, 5.996, 5.97], [1.726, 0.815, 5.308], [3.268, 8.214, 10.674], [4.114, 5.325, 6.904], [0.811, 6.047, 8.597], [7.326, 1.817, 5.632], [6.356, 7.284, 10.494], [8.019, 1.671, 15.304], [4.39, 5.366, 15.071], [3.127, 9.811, 10.389], [1.43, 6.865, 7.345], [6.723, 1.722, 11.865], [1.761, 5.754, 6.194], [7.745, 4.657, 11.449], [0.784, 9.142, 13.997], [8.563, 4.352, 5.362], [4.303, 3.699, 15.026], [5.712, 1.647, 7.746], [5.165, 7.167, 9.35], [5.797, 2.002, 6.175], [5.972, 8.336, 11.651], [2.737, 7.598, 7.975], [9.898, 2.016, 5.666], [8.205, 3.045, 21.879], [9.679, 10.044, 23.263], [1.033, 10.124, 18.086], [9.68, 3.044, 23.263], [1.841, 8.294, 22.16], [5.062, 8.308, 18.444], [0.474, 4.792, 23.631], [2.954, 6.544, 21.876], [1.799, 4.16, 16.578], [5.675, 6.546, 21.682], [8.533, 1.295, 23.692], [3.282, 4.794, 23.69], [8.203, 6.547, 21.88], [4.128, 0.205, 19.182], [8.178, 4.636, 18.037], [2.312, 10.203, 19.562], [0.474, 8.295, 23.634], [7.938, 4.35, 15.808], [5.674, 10.044, 21.682], [5.927, 9.918, 19.464], [9.43, 6.029, 16.996], [0.265, 6.558, 19.575], [0.428, 3.043, 21.675], [5.723, 1.294, 23.639], [2.957, 3.044, 21.875], [8.534, 8.296, 23.692], [4.428, 3.043, 23.266], [6.641, 1.294, 20.063], [7.092, 1.295, 22.167], [3.281, 1.295, 23.689], [1.462, 6.36, 17.957], [9.54, 1.232, 19.556], [7.093, 4.795, 22.166], [5.949, 5.84, 14.887], [5.882, 6.693, 19.366], [9.489, 9.957, 18.601], [0.425, 10.043, 21.676], [9.547, 4.846, 19.582], [0.426, 6.545, 21.677], [8.535, 4.797, 23.691], [9.559, 2.923, 15.669], [7.09, 8.296, 22.169], [1.844, 4.792, 22.16], [1.673, 1.536, 20.049], [0.671, 5.89, 16.012], [2.887, 4.629, 18.261], [9.51, 7.092, 14.621], [4.425, 10.044, 23.266], [1.928, 8.234, 20.003], [4.04, 6.008, 19.152], [1.618, 4.546, 19.877], [7.674, 6.563, 15.634], [1.842, 1.294, 22.159], [9.679, 6.545, 23.263], [7.136, 8.5, 15.035], [5.723, 4.793, 23.636], [6.982, 6.31, 17.62], [4.426, 6.543, 23.266], [5.678, 3.043, 21.681], [5.739, 2.96, 19.523], [9.653, 8.106, 19.3], [6.913, 8.255, 20.144], [3.281, 8.294, 23.688], [3.95, 5.803, 16.599], [0.474, 1.295, 23.631], [6.784, 4.747, 19.853], [7.451, 10.101, 18.157], [0.531, 1.672, 15.398], [0.085, 2.861, 19.622], [2.953, 10.044, 21.876], [8.202, 10.045, 21.879], [5.722, 8.294, 23.641], [6.218, 2.8, 15.678], [3.285, 9.539, 16.583], [3.244, 7.62, 17.513], [3.387, 5.944, 13.95], [9.546, 9.877, 16.583], [0.251, 4.332, 14.604], [0.807, 6.951, 12.74], [9.706, 3.18, 17.638], [6.721, 3.135, 17.763], [5.529, 0.584, 15.85], [2.976, 0.944, 15.044], [2.647, 7.873, 13.648], [1.1, 10.179, 15.87], [4.016, 3.087, 18.654], [2.234, 2.854, 14.773], [0.458, 4.81, 12.426], [7.554, 10.246, 16.099], [6.232, 9.527, 13.251], [1.823, 7.468, 15.648], [9.23, 8.834, 12.442]]}, "structure_after_r2SCAN": {"cell_angstrom": [10.5, 10.5, 29.0], "elements": "O O O Si O Si Si Si Si O O O Si O O Si O O Si O Si O O Si O Si O Si O Si O O O O O Si O O Si O Si O O O O O O Si O O O O O O O Si O Si Si Si Si O Si O O O O O Si O O O O Hf O Hf Hf O O O O O O O O O Hf Hf O O O Hf O Hf O O O O Hf O Hf O O O Hf O Hf Hf O O O O Hf Hf Hf O Hf Hf O Hf O O O Hf Hf Hf O O O Hf O Hf O O O O O O O O Hf O O O Tm O Tm O O O O O O O O Tm Tm O In Tm In Tm O O", "tags": "10100111100101111100001100001000111111010101001000010001111010110101010022122122122221112121112222212211211121221221111211112212122111212111122211111111111111111111", "positions_angstrom": [[3.019, 5.692, 9.858], [8.64, 5.703, 7.588], [2.639, 0.061, 11.65], [5.654, 4.928, 6.778], [6.681, 10.021, 8.888], [5.726, 0.784, 9.104], [10.48, 8.161, 13.156], [4.445, 10.421, 15.343], [1.696, 4.865, 9.293], [6.353, 4.644, 8.225], [8.553, 8.902, 7.47], [0.857, 4.195, 10.428], [1.719, 0.686, 8.569], [7.941, 0.608, 11.866], [6.452, 5.825, 11.057], [9.332, 10.363, 11.43], [1.985, 9.745, 9.198], [0.065, 0.827, 11.753], [2.967, 1.622, 6.0], [2.766, 3.223, 5.689], [8.082, 9.222, 8.967], [2.188, 3.916, 8.058], [7.677, 7.818, 9.716], [1.592, 1.373, 11.477], [8.873, 7.211, 5.441], [7.969, 4.474, 8.435], [9.904, 9.843, 5.429], [2.728, 4.519, 6.643], [8.723, 5.412, 12.384], [0.227, 0.651, 5.97], [0.451, 7.987, 6.811], [4.494, 1.259, 5.507], [7.185, 3.352, 12.107], [9.206, 9.985, 9.857], [8.339, 4.387, 9.984], [3.533, 7.134, 9.35], [1.616, 1.658, 9.861], [4.378, 0.078, 9.661], [8.563, 2.838, 6.047], [1.999, 2.598, 12.403], [8.208, 5.837, 6.017], [6.229, 1.783, 10.272], [2.876, 1.287, 7.594], [5.866, 1.28, 12.985], [8.455, 3.114, 7.661], [5.592, 3.574, 5.913], [4.452, 9.271, 14.144], [9.53, 8.482, 6.257], [0.432, 0.506, 7.586], [6.58, 5.996, 5.97], [1.726, 0.815, 5.308], [3.27, 8.197, 10.65], [4.114, 5.325, 6.904], [0.811, 6.047, 8.597], [7.326, 1.817, 5.632], [6.288, 7.321, 10.423], [8.394, 1.575, 14.726], [4.685, 5.431, 14.545], [3.145, 9.791, 10.316], [1.43, 6.865, 7.345], [6.774, 1.81, 11.789], [1.761, 5.754, 6.194], [7.636, 4.788, 11.411], [1.067, 9.268, 13.573], [8.563, 4.352, 5.362], [4.643, 3.774, 14.481], [5.712, 1.647, 7.746], [5.142, 7.219, 9.243], [5.797, 2.002, 6.175], [5.872, 8.36, 11.58], [2.737, 7.598, 7.975], [9.898, 2.016, 5.666], [8.632, 2.968, 21.199], [10.106, 9.967, 22.583], [1.358, 10.341, 17.611], [10.108, 2.967, 22.584], [2.269, 8.216, 21.48], [5.407, 8.358, 17.954], [0.902, 4.715, 22.951], [3.382, 6.466, 21.196], [2.09, 4.234, 15.975], [6.103, 6.468, 21.002], [8.961, 1.218, 23.012], [3.71, 4.717, 23.01], [8.63, 6.47, 21.2], [4.883, 0.677, 18.689], [8.359, 4.434, 17.506], [3.03, 10.332, 18.698], [0.901, 8.217, 22.954], [8.177, 4.272, 15.29], [6.102, 9.967, 21.002], [6.458, 9.876, 18.876], [9.76, 5.898, 16.643], [0.42, 6.231, 18.935], [0.855, 2.966, 20.996], [6.15, 1.216, 22.959], [3.384, 2.967, 21.195], [8.961, 8.219, 23.012], [4.856, 2.966, 22.586], [7.241, 1.234, 19.445], [7.519, 1.218, 21.487], [3.708, 1.218, 23.009], [1.746, 6.345, 17.444], [9.923, 1.137, 19.142], [7.521, 4.718, 21.486], [6.227, 5.924, 14.314], [6.206, 6.621, 18.785], [9.998, 9.848, 18.217], [0.853, 9.966, 20.997], [9.742, 4.591, 19.075], [0.853, 6.467, 20.997], [8.962, 4.72, 23.011], [9.867, 2.892, 15.136], [7.517, 8.218, 21.489], [2.271, 4.715, 21.48], [2.156, 1.499, 19.393], [0.949, 6.002, 15.556], [3.238, 4.647, 17.638], [9.88, 7.159, 14.316], [4.853, 9.966, 22.587], [2.688, 8.441, 19.218], [4.338, 6.024, 18.59], [1.916, 4.525, 19.242], [7.963, 6.442, 15.12], [2.27, 1.217, 21.48], [10.106, 6.467, 22.583], [7.44, 8.451, 14.663], [6.15, 4.716, 22.956], [7.266, 6.2, 17.042], [4.854, 6.466, 22.586], [6.105, 2.966, 21.002], [5.946, 2.642, 18.867], [10.148, 7.991, 18.852], [7.371, 8.136, 19.48], [3.708, 8.217, 23.008], [4.253, 5.845, 16.07], [0.901, 1.218, 22.951], [7.02, 4.61, 19.181], [8.007, 10.003, 17.659], [0.876, 1.694, 14.885], [0.462, 2.706, 18.989], [3.381, 9.967, 21.196], [8.63, 9.968, 21.199], [6.149, 8.217, 22.961], [6.485, 2.644, 15.015], [3.615, 9.772, 16.607], [3.515, 7.629, 17.146], [3.647, 6.026, 13.46], [10.018, 9.707, 16.134], [0.369, 4.456, 14.174], [0.931, 7.138, 12.28], [9.968, 3.039, 17.087], [6.988, 2.911, 17.156], [5.973, 0.435, 15.552], [3.423, 1.072, 14.921], [2.917, 7.952, 13.165], [1.468, 10.227, 15.465], [4.301, 3.093, 17.869], [2.626, 2.904, 14.37], [0.278, 5.121, 12.165], [8.102, 10.188, 15.638], [6.374, 9.547, 13.158], [2.141, 7.625, 15.234], [9.307, 8.986, 12.329]]}, "notes_on_the_results": {"known_limit": "Where our DFT code holds a lanthanide's 4f shell in the core, it uses pslibrary's PAW files with an added f projector. That projector was set by agreement with VASP, so a repeat in VASP isn't wholly independent. "}, "run_times": ["melt and quench of 2 cells with the learned potential PET-MAD, 64 runs (164 atoms): 2,062 to 6,628 s each on 4 vCPUs (AMD EPYC, Intel Xeon).", "r²SCAN relaxation in our DFT code, 128 runs (164 atoms): 166 to 1,168 s each on 16 vCPUs (AMD EPYC, Intel Xeon).", "HSE06 single point in our DFT code, 4 runs (164 atoms): 522 to 1,091 s each on 16 vCPUs (AMD EPYC, Intel Xeon)."]}